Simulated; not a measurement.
{"material": "amorphous Nd₀.₆Si₀.₄O₁.₇ on 4H-SiC", "family": "amorphous insulators on GaN and silicon carbide", "design": {"channel": "4H-SiC", "host": "Nd", "guest": "Si", "share": 0.4, "nitrogen": 0}, "what": "one cell of amorphous Nd₀.₆Si₀.₄O₁.₇", "formula": "Nd22O63Si15", "method": "Quenched from the melt with the learned potential PET-MAD, which also gave the vibrations, and relaxed with its cell in r²SCAN (our DFT code). The gap with vibrations is from one snapshot, so its difference from the gap at rest is noisy. A gap is at Γ. It passes over one filled level for every 20 anions, and up to as many empty ones that are spread over fewer than ten atoms. The optical permittivity is from r²SCAN in VASP.", "check_against_measurements": {"summary": "Barriers for holes were compared with 18 photoemission values from three groups, mostly of simple oxides on GaN. A change of insulator within one group's values was 0.63 eV off, against 1.03 eV for predicting no change, but among the metal oxides alone it was hardly better than predicting no change. Barriers for electrons failed the same check (1.6 eV off, no better than no change), and oxynitrides, the interface's own dipole and the other properties are unchecked.", "properties": {"barrier for holes": {"bar": "missed, with an error in a change of 0.63 eV, where 0.5 was allowed and predicting no change gives 1.03", "least_change_taken_as_resolved": "0.65 eV"}}, "failed": {"barrier for electrons": "an error in a change of 1.63 eV, against a bar of 0.50 and 1.60 for predicting no change"}}, "known_limit": "Against 12 measured cases on GaN and SiC, ten of this method's conduction edges were within about 0.8 eV, as often high as low. MgO's was about 3 eV too low, and that of an oxide of Al and Ti 1.5 eV too high. So a change in the barrier for electrons between insulators was no better than predicting none. Where our DFT code holds a lanthanide's 4f shell in the core, it uses pslibrary's PAW files with an added f projector. That projector was set by agreement with VASP, so a repeat in VASP isn't wholly independent.", "caveats": ["The learned potential treated Nd as La. DFT has Nd with its 4f shell in the core, so the edges leave out any 4f levels.", "By our own rule, a cell is partly crystallised if its cations' strongest Bragg peak is over half a perfect crystal's. Glassy ones have 0.15 to 0.4 of it, and some lie between.", "The hybrid's gaps of these glasses can miss those of real films by about 2 eV either way. Silica's is 9.9 eV against a measured 8.9 (Afanas'ev and Stesmans, 2000), and MgO's barriers on GaN are 2.3 eV for holes and 0.1 for electrons, against a measured 1.2 and 2.8 (Supardan and colleagues, 2019)."], "quench_ps": 13.8, "partly_crystallised": false, "density_g_cm3": 5.31, "optical_permittivity_zz": 3.419, "gap_ev": {"r2scan": 4.656, "hse06": 5.652, "dielectric_dependent_pbe0": 6.778, "dielectric_dependent_pbe0_with_vibrations": 6.504}, "cations": {"Nd": {"anions_around": 7.091, "median_bond_angstrom": 2.461}, "Si": {"anions_around": 4.0, "median_bond_angstrom": 1.63}}, "largest_force_left_ev_angstrom": 0.036, "structure_from_learned_potential": {"lattice_angstrom": [[11.503, 0.0, 0.0], [0.0, 11.503, 0.0], [0.0, 0.0, 11.503]], "sites_fractional": [["Si", 0.7289, 0.6323, 0.46], ["Si", 0.8813, 0.9118, 0.1257], ["O", 0.2795, 0.8612, 0.7152], ["Nd", 0.0458, 0.2773, 0.9724], ["Nd", 0.453, 0.2933, 0.9881], ["O", 0.7409, 0.6381, 0.6001], ["Si", 0.002, 0.9586, 0.5388], ["Nd", 0.6015, 0.0244, 0.9963], ["O", 0.6778, 0.2352, 0.9425], ["O", 0.4468, 0.9615, 0.1471], ["Si", 0.9911, 0.0041, 0.9085], ["O", 0.2731, 0.192, 0.6206], ["O", 0.9742, 0.9942, 0.0523], ["Nd", 0.2727, 0.5237, 0.4912], ["O", 0.4324, 0.1128, 0.9283], ["O", 0.3338, 0.2817, 0.1528], ["O", 0.1327, 0.4457, 0.9611], ["Si", 0.7694, 0.3211, 0.0136], ["O", 0.8802, 0.9064, 0.5948], ["O", 0.8636, 0.2579, 0.0988], ["Nd", 0.4196, 0.8018, 0.5964], ["Nd", 0.7375, 0.6308, 0.0201], ["O", 0.8975, 0.7795, 0.0745], ["O", 0.4654, 0.0445, 0.6248], ["O", 0.5919, 0.8642, 0.2981], ["O", 0.6324, 0.9014, 0.5742], ["O", 0.7531, 0.9605, 0.1177], ["O", 0.4354, 0.4881, 0.8821], ["Nd", 0.0878, 0.819, 0.7348], ["O", 0.2844, 0.7282, 0.4505], ["Si", 0.605, 0.0287, 0.6348], ["O", 0.6552, 0.0191, 0.7683], ["Nd", 0.2179, 0.5506, 0.8151], ["O", 0.1119, 0.2884, 0.1733], ["Nd", 0.7734, 0.9364, 0.414], ["Nd", 0.7506, 0.8154, 0.7359], ["Si", 0.564, 0.7248, 0.2964], ["Si", 0.2288, 0.209, 0.212], ["O", 0.2916, 0.2814, 0.831], ["Nd", 0.2024, 0.494, 0.1551], ["O", 0.5905, 0.6795, 0.4295], ["O", 0.7253, 0.5, 0.4109], ["Si", 0.4208, 0.5728, 0.9955], ["Nd", 0.0746, 0.223, 0.5457], ["Nd", 0.9578, 0.1549, 0.254], ["Nd", 0.5612, 0.5209, 0.7083], ["O", 0.6971, 0.4268, 0.0748], ["O", 0.8178, 0.7205, 0.3951], ["O", 0.215, 0.8034, 0.2357], ["O", 0.7168, 0.5947, 0.8283], ["O", 0.6039, 0.2795, 0.3635], ["O", 0.5381, 0.7466, 0.759], ["O", 0.1338, 0.0035, 0.8924], ["O", 0.9236, 0.9011, 0.8413], ["O", 0.0658, 0.8448, 0.4879], ["O", 0.1069, 0.7708, 0.9512], ["O", 0.7095, 0.3842, 0.6753], ["Si", 0.4828, 0.9573, 0.2788], ["Nd", 0.3146, 0.0518, 0.7785], ["O", 0.2002, 0.4011, 0.6535], ["O", 0.3743, 0.6072, 0.6454], ["Si", 0.5274, 0.784, 0.8942], ["O", 0.9418, 0.1296, 0.8698], ["O", 0.5208, 0.6717, 0.9838], ["O", 0.38, 0.9113, 0.3658], ["O", 0.5898, 0.1922, 0.1495], ["Si", 0.3155, 0.7866, 0.3294], ["O", 0.7576, 0.1258, 0.3145], ["O", 0.4329, 0.4912, 0.1087], ["O", 0.6586, 0.8273, 0.929], ["O", 0.295, 0.6312, 0.9984], ["O", 0.4088, 0.4195, 0.3898], ["O", 0.0807, 0.0231, 0.6358], ["O", 0.8572, 0.3656, 0.9061], ["O", 0.9284, 0.62, 0.9283], ["O", 0.0491, 0.6301, 0.1309], ["O", 0.4296, 0.8785, 0.9219], ["O", 0.4247, 0.7104, 0.2721], ["Nd", 0.7785, 0.3138, 0.4869], ["Nd", 0.5623, 0.4527, 0.2632], ["O", 0.6343, 0.6476, 0.2076], ["O", 0.9534, 0.2893, 0.3964], ["O", 0.9272, 0.9135, 0.259], ["O", 0.6808, 0.1304, 0.5716], ["Nd", 0.0303, 0.7216, 0.3272], ["O", 0.5339, 0.0745, 0.3387], ["Nd", 0.7805, 0.2045, 0.7619], ["Nd", 0.8819, 0.5067, 0.7498], ["Si", 0.3027, 0.3111, 0.6947], ["Nd", 0.2532, 0.9107, 0.0566], ["O", 0.9272, 0.3028, 0.6499], ["O", 0.2372, 0.2054, 0.3549], ["O", 0.1446, 0.5551, 0.338], ["O", 0.4281, 0.3503, 0.6435], ["Nd", 0.4171, 0.2251, 0.4651], ["O", 0.9596, 0.0577, 0.4474], ["O", 0.0619, 0.62, 0.7105], ["Si", 0.0062, 0.6977, 0.0152], ["Si", 0.6295, 0.1686, 0.2789], ["O", 0.2022, 0.0823, 0.1557]]}, "structure_after_r2scan": {"lattice_angstrom": [[11.094, -0.123, 0.183], [-0.123, 11.706, -0.119], [0.183, -0.119, 11.089]], "sites_fractional": [["Si", 0.7324, 0.6361, 0.4616], ["Si", 0.8689, 0.9122, 0.1183], ["O", 0.2879, 0.8685, 0.714], ["Nd", 0.0582, 0.2805, 0.9547], ["Nd", 0.4568, 0.2781, 0.995], ["O", 0.7529, 0.6433, 0.6058], ["Si", 0.0068, 0.9629, 0.53], ["Nd", 0.5941, 0.0123, 0.9931], ["O", 0.6721, 0.2437, 0.935], ["O", 0.4459, 0.9585, 0.1575], ["Si", 0.9903, 0.0093, 0.8921], ["O", 0.2628, 0.2052, 0.6278], ["O", 0.9492, 0.0059, 0.0379], ["Nd", 0.2363, 0.5347, 0.513], ["O", 0.4133, 0.0947, 0.9387], ["O", 0.3721, 0.2537, 0.1824], ["O", 0.1196, 0.4567, 0.9602], ["Si", 0.7739, 0.3219, 0.0111], ["O", 0.8738, 0.9176, 0.581], ["O", 0.8739, 0.2562, 0.0879], ["Nd", 0.4278, 0.7897, 0.5982], ["Nd", 0.7417, 0.6172, 0.0198], ["O", 0.8924, 0.7862, 0.0557], ["O", 0.4703, 0.0726, 0.624], ["O", 0.5929, 0.8608, 0.311], ["O", 0.6237, 0.9065, 0.5731], ["O", 0.7334, 0.9509, 0.1337], ["O", 0.4251, 0.4756, 0.8872], ["Nd", 0.0952, 0.8157, 0.7118], ["O", 0.2789, 0.7241, 0.4605], ["Si", 0.6086, 0.0364, 0.633], ["O", 0.6585, 0.0243, 0.771], ["Nd", 0.2147, 0.5738, 0.826], ["O", 0.1376, 0.2915, 0.1592], ["Nd", 0.7706, 0.9533, 0.4038], ["Nd", 0.7513, 0.8249, 0.7269], ["Si", 0.5645, 0.7236, 0.3013], ["Si", 0.24, 0.2074, 0.2208], ["O", 0.2719, 0.2654, 0.8544], ["Nd", 0.1813, 0.5008, 0.1561], ["O", 0.5846, 0.6733, 0.4386], ["O", 0.733, 0.5051, 0.4098], ["Si", 0.4191, 0.5587, 0.0068], ["Nd", 0.0754, 0.215, 0.535], ["Nd", 0.9711, 0.1504, 0.2359], ["Nd", 0.5541, 0.512, 0.7092], ["O", 0.7029, 0.423, 0.0862], ["O", 0.8132, 0.7314, 0.3909], ["O", 0.2119, 0.8096, 0.2378], ["O", 0.706, 0.5617, 0.8345], ["O", 0.6012, 0.2837, 0.3521], ["O", 0.5457, 0.7349, 0.7588], ["O", 0.1376, 0.005, 0.8956], ["O", 0.9299, 0.9001, 0.8232], ["O", 0.0705, 0.8462, 0.4864], ["O", 0.12, 0.7634, 0.9323], ["O", 0.7068, 0.3825, 0.6572], ["Si", 0.4844, 0.9548, 0.2922], ["Nd", 0.3046, 0.0591, 0.7662], ["O", 0.1986, 0.41, 0.6865], ["O", 0.3649, 0.6086, 0.6592], ["Si", 0.5346, 0.7684, 0.9013], ["O", 0.95, 0.1316, 0.8432], ["O", 0.5263, 0.6555, 0.989], ["O", 0.3773, 0.908, 0.3841], ["O", 0.5978, 0.1702, 0.1362], ["Si", 0.3095, 0.7868, 0.3363], ["O", 0.7665, 0.1376, 0.3108], ["O", 0.4251, 0.476, 0.1208], ["O", 0.6692, 0.8184, 0.93], ["O", 0.2942, 0.6241, 0.019], ["O", 0.3998, 0.4289, 0.4236], ["O", 0.0886, 0.0249, 0.6309], ["O", 0.8638, 0.3655, 0.8955], ["O", 0.9304, 0.6249, 0.9064], ["O", 0.0349, 0.6389, 0.1239], ["O", 0.4351, 0.8603, 0.9364], ["O", 0.4216, 0.7117, 0.2732], ["Nd", 0.7867, 0.3182, 0.4677], ["Nd", 0.5514, 0.4606, 0.2816], ["O", 0.6374, 0.6436, 0.2106], ["O", 0.9683, 0.287, 0.3803], ["O", 0.9292, 0.9155, 0.2496], ["O", 0.702, 0.1266, 0.5647], ["Nd", 0.0201, 0.7292, 0.3223], ["O", 0.541, 0.0731, 0.3484], ["Nd", 0.7812, 0.2144, 0.7532], ["Nd", 0.879, 0.5032, 0.7352], ["Si", 0.2952, 0.3147, 0.7191], ["Nd", 0.2614, 0.9217, 0.0563], ["O", 0.929, 0.3136, 0.6358], ["O", 0.231, 0.2118, 0.3701], ["O", 0.1232, 0.5643, 0.3444], ["O", 0.4334, 0.3407, 0.6752], ["Nd", 0.4159, 0.238, 0.4747], ["O", 0.9736, 0.0588, 0.4335], ["O", 0.0785, 0.6214, 0.6762], ["Si", 0.0053, 0.7033, 0.0006], ["Si", 0.6319, 0.1677, 0.2724], ["O", 0.1915, 0.0825, 0.1711]]}, "run_times": ["r²SCAN and HSE06 on the channel's crystal in our DFT code (8 atoms): 8 s on 16 vCPUs (Intel Xeon).", "melt, quench and vibrations of the glass with PET-MAD, 6 runs (100 atoms): 1,886 to 2,344 s each on 4 vCPUs (AMD EPYC).", "r²SCAN relaxation of the glass in our DFT code, 6 runs (100 atoms): 106 to 655 s each on 16 vCPUs (AMD EPYC, Intel Xeon).", "levels of the glass in our DFT code, once with HSE06 and twice with dielectric-dependent PBE0, 6 runs (100 atoms): 160 to 350 s each on 16 vCPUs (AMD EPYC, Intel Xeon).", "melt and quench of the insulator on the channel with PET-MAD, 10 runs (280 atoms): 775 to 2,357 s each on 16 vCPUs (AMD EPYC, Intel Xeon).", "r²SCAN relaxation of the stack in our DFT code, 10 runs (376 atoms): 218 to 390 s each on 16 vCPUs (AMD EPYC, Intel Xeon)."]}